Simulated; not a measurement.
{"formula": "MgHgTe2", "space_group": "P-4m2", "property": "band gap under pressure", "method": {"name": "r²SCAN+rVV10, from cells of slightly less and more volume with the shape and atoms relaxed, at 0 K", "program": "dft", "known_error": "In our tests of r²SCAN on nine mostly stiff crystals without moments, the gap's dE/d ln V was on average 1.0 eV from the measured one and its dE/dP 7 meV per GPa, though a soft crystal's error per GPa can be many times that."}, "notes": ["The slopes leave out spin–orbit coupling, which can change them.", "The remaining notes are on the crystal's structure and ground state.", "Without spin–orbit coupling, a narrow gap in r²SCAN+rVV10 of a compound of Sb, Te, Hg or Tl can be too wide as well as too narrow.", "With spin–orbit coupling a gap in r²SCAN+rVV10 is usually too narrow, so it needn't be nearer the real one than the gap without."], "structure": {"cell": {"a": 4.606, "c": 6.416}, "sites": [["Mg", "1a", 0, 0, 0], ["Hg", "1c", 0.5, 0.5, 0.5], ["Te", "2g", 0, 0.5, 0.2432]], "relaxed_in": "r²SCAN+rVV10", "starting_structure": "a calculated one from the Open Quantum Materials Database"}, "values": {"gap_slope_with_pressure_meV_per_GPa": 69.9, "gap_slope_with_log_volume_eV": -2.83, "least_direct_gap_slope_with_log_volume_eV": -2.83, "hydrostatic_bulk_modulus_GPa": 40.5}, "ground_state": {"method": "r²SCAN+rVV10", "program": "dft", "energy_above_hull_meV_per_atom": 15, "band_gap_eV": 1.01, "band_gap_with_spin_orbit_eV": 0.78, "magnetic_order": "none"}, "notes_on_the_results": {"notes": ["With 2% less and more volume (steps of 0.02 in ln V), and the shape and atoms relaxed, the pressure changes by +0.85 and −0.77 GPa, which is a bulk modulus of 40.5 GPa. Each 1% of volume changes a by 0.31% and c by 0.39%.", "The r²SCAN+rVV10 gap changes by +57 meV when squeezed and by −56 meV when stretched, so dE/d ln V is −2.83 eV and dE/dP is 69.9 meV per GPa.", "The gap stays direct, so the least direct gap has nearly the same slope."]}, "run_times": {"this_property": ["r²SCAN+rVV10 relaxation in a fixed cell, 5 runs (4 atoms, 256 k-points): from 11 s (1 step) to 17 s (3 steps) on 4 vCPUs (AMD EPYC), summing to 64 s.", "r²SCAN+rVV10 single point with band energies, 3 runs (4 atoms, bands at 42 k-points): from 9 s (64 k-points) to 12 s (150 k-points) on 4 vCPUs (AMD EPYC), summing to 31 s.", "Together these used 6.3 vCPU-minutes."]}}